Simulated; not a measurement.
{"what": "The passage of one Cl₂ molecule from the gas through graphene with a 16-atom hole (four rings, fused as in pyrene) whose 10 rim atoms each carry one F.", "series": ["Gases through graphene with a 16-atom hole (four rings, fused as in pyrene) whose 10 rim atoms each carry one F (the gas changes)", "Cl₂ through openings in graphene (the opening changes)"], "method": "Plane-wave PAW DFT in VASP 6.6.1, with Gaussian smearing of 0.05 eV, and a correction of the energy for the cell's dipole. Structures, and every value that names no other method, are from r²SCAN+rVV10 on a shifted 2×2 k-mesh, at its own lattice constant. Structures, paths and vibrations are on quicker settings (450 eV, coarser grids and softer datasets), and the values under energies are single points at 500 eV. At each minimum and top the next lower total moment was tried too. So was the next higher, if the free guest and the empty sheet have that much, if moments were opposed, or if the gap for turning a spin was under 1.2 eV. Where a low-lying state had two or more unpaired electrons on separate atoms, one start with those opposed was tried as well. The values of HSE06+D3(BJ), rev-vdW-DF2, RPBE+D3(0) are single points at those structures, from r²SCAN+rVV10's lowest spin state and any of another total within 0.4 eV, and not their own minima or saddles. D3 is added by the library dftd3, with no three-body term. Each value under energies includes the change that r²SCAN+rVV10 gave on a shifted 4×4 k-mesh. The periodic cell is neutral, with one guest, and the sheet free-standing, with no substrate or field. Spin is collinear, with no spin–orbit coupling. Energies are static, with no zero-point or thermal terms, except where they say so.", "search": "The learned potential PET-MAD-S 1.6 proposed the structures. It relaxed the gas from 36 random places and turns within the sheet, each at a fixed height and within 3.1 Å of the defect's middle, and from ten above it. From 1 of the lowest of those in which the gas and the sheet stayed whole, it pulled the gas out to both sides, which gave 1 whole way through. r²SCAN+rVV10 followed the lowest from end to end, by our own optimiser: each image was relaxed across the path, with a spring to its proposed place, and the saddles of any highest humps were then converged with no spring. A saddle's order was tested only in the gas's own vibrations. Minima were relaxed in r²SCAN+rVV10 with every atom free and the cell fixed. No way was tried on which the gas comes out in pieces or changes atoms with the sheet, and reactions weren't searched for, so a lower route or minimum may exist.", "lab_check": "This kind missed four of its five marks against measurements, in r²SCAN+rVV10, one of them only for want of two rates. The barriers out of bilayer silica's cage for Ar, Kr and Xe are 1% under, 11% over and 22% over those that we infer from release temperatures on Ru (Zhong et al., Adv. Funct. Mater. 29, 1806583), so their rise from Ar to Xe is 57% too steep. Ten wells on graphene are 19% deeper in all than values scaled from graphite's, and neon's twice as deep. Three wells' heights are within 4%. Of twelve measured limits on rates through perfect sheets, ten are met, and for two we have no rate. We found no measured barrier for a known vacancy, boundary or hole, so those are unchecked.", "known_errors": "The search can miss a lower path or minimum. Eight random cases were searched again, harder and from another seed: seven gave the same within 2 meV, and one a top 16% higher. In cells 1.8 times as large, three cases on graphene and h-BN had tops and wells within 7%. The other functionals are at the main one's lattice constant, so part of their spread is strain. In graphene and h-BN, RPBE gains about 0.8 eV for each Å by which the sheet's bonds lengthen in all, which can be most of a low barrier, and rev-vdW-DF2 a third of that. On the chalcogenides that turns the relaxations' noise into up to 0.01 eV, or all of helium's well. ", "definitions": "Energies count from the free, relaxed gas and the empty sheet, unless they say otherwise. The path runs from above the sheet to below it. A height is that of the gas's centre of mass over the sheet's middle plane, as that lies about the opening. A well is a minimum in which the gas is whole, and none of its atoms lies within 1.2 times their covalent radii's sum of one of the sheet's. A minimum that fails that test counts as bonded, but for a noble gas's. The energy that is simply called the well's is that of the lowest before the path's first hump, or where the faces are alike, of any deeper one after its last, whose mirror image would come first. One within the opening is any between the first and last humps, and can lie outside the sheet. The contacts are the shortest, and the tightest for the atoms' covalent radii, and needn't be whole shells. An element's widening is the mean move, away from the gas and within the sheet's plane, of its atom that is nearest to the gas and any up to 0.3 Å further. A tilt is the angle of the molecule's axis from the upward normal.", "empty_sheet": {"cell": "C112F10", "lattice_constant_A": 2.456, "faces_are_alike": true, "widest_straight_channel_radius_to_the_nuclei_A": 2.82, "buckling_A": 1.07, "cell_moment_muB": {"HSE06+D3(BJ)": 0.95, "rev-vdW-DF2": 0.0, "RPBE+D3(0)": 0.02}, "about_the_moments": "On so coarse a k-mesh a hybrid can give a sheet with little or no gap a false moment.", "about": "This is the lowest form that was found from starts near the plain cut. One whose atoms have hopped to other sites could be lower.", "largest_move_as_the_opening_relaxed_A": 1.67}, "free_gas": {"bonds_A": ["Cl–Cl 1.980"], "moment_muB": 0}, "outcome": "In r²SCAN+rVV10 the top lies under the free gas, so it's a barrier only to a molecule that has settled in a well.", "energies": {"top_over_the_free_gas_eV": {"r²SCAN+rVV10": -0.129, "HSE06+D3(BJ)": -0.056, "rev-vdW-DF2": -0.072, "RPBE+D3(0)": 0.034}, "well_over_the_free_gas_eV": {"r²SCAN+rVV10": -0.275, "rev-vdW-DF2": -0.219, "RPBE+D3(0)": -0.145}, "well_within_the_opening_over_the_free_gas_eV": {"r²SCAN+rVV10": -0.233, "HSE06+D3(BJ)": -0.118, "rev-vdW-DF2": -0.156, "RPBE+D3(0)": -0.034}, "top_over_the_well_eV": {"r²SCAN+rVV10": 0.146, "rev-vdW-DF2": 0.148, "RPBE+D3(0)": 0.179}, "top_over_the_well_within_the_opening_eV": {"r²SCAN+rVV10": 0.104, "HSE06+D3(BJ)": 0.061, "rev-vdW-DF2": 0.084, "RPBE+D3(0)": 0.068}}, "the_gas's_vibrations_per_cm": {"about": "Harmonic, with the sheet held still, and negative where imaginary. Those under about 100 are within the noise.", "free": [555], "at_the_top": [30, 59, 64, 133, 560], "along_the_path": -41}, "what_zero_point_energy_would_add_to_the_top_eV": 0.019, "well_before_the_top": {"height_A": 1.84, "from_the_axis_A": 1.3, "tilt_degrees": 60, "own_bonds_A": ["Cl–Cl 1.980"], "closest_contacts_A": ["Cl to F 3.01", "Cl to F 3.13", "Cl to F 3.14", "Cl to F 3.23", "Cl to F 3.28", "Cl to F 3.35"], "bader_charge_e": 0.02, "largest_move_of_a_sheet_atom_A": 0.07, "cell_moment_muB": {"rev-vdW-DF2": 0.0, "RPBE+D3(0)": 0.01}}, "well_within_the_opening": {"height_A": 0.01, "from_the_axis_A": 0.01, "tilt_degrees": 36, "own_bonds_A": ["Cl–Cl 1.976"], "closest_contacts_A": ["Cl to F 3.05", "Cl to F 3.05", "Cl to F 3.05", "Cl to F 3.05", "Cl to F 3.21", "Cl to F 3.22"], "bader_charge_e": 0.04, "widening_A": {"F": 0.01}, "largest_move_of_a_sheet_atom_A": 0.06, "cell_moment_muB": {"r²SCAN+rVV10": 0.05, "HSE06+D3(BJ)": 0.9, "rev-vdW-DF2": 0.0, "RPBE+D3(0)": 0.0}, "about_the_moments": "On so coarse a k-mesh a hybrid can give a sheet with little or no gap a false moment."}, "top_of_the_path": {"height_A": 0.99, "from_the_axis_A": 0.55, "tilt_degrees": 28, "own_bonds_A": ["Cl–Cl 1.975"], "closest_contacts_A": ["Cl to F 2.98", "Cl to F 2.98", "Cl to F 3.00", "Cl to F 3.01", "Cl to F 3.07", "Cl to F 3.20"], "bader_charge_e": 0.04, "widening_A": {"F": 0.02}, "largest_move_of_a_sheet_atom_A": 0.08, "cell_moment_muB": {"HSE06+D3(BJ)": 0.94, "rev-vdW-DF2": 0.0, "RPBE+D3(0)": 0.01}, "about_the_moments": "On so coarse a k-mesh a hybrid can give a sheet with little or no gap a false moment.", "energy_of_deforming_the_sheet_alone_eV": 0.01}, "path": {"about": "In r²SCAN+rVV10 on the quicker settings and the coarser mesh, with the smearing's entropy. Here energies count from the first image, in which the gas is already near the sheet, at about -0.05 eV from the free gas. The images include the saddles that were climbed. The others are only roughly relaxed, on springs, and can lie a few per cent over those. Of two humps that mirror each other only one was climbed.", "saddles": [{"height_A": 0.99, "eV": -0.07}, {"height_A": -1.02, "eV": -0.12}]}, "structures": {"about": "Cartesian positions in Å, from r²SCAN+rVV10, of the guest and then of 30 of the sheet's atoms about its way.", "cell": [[19.648, 0.0, 0.0], [-9.824, 17.016, 0.0], [0.0, 0.0, 14.0]], "empty": ["C -1.84 4.01 0.53", "C 1.84 -4.02 -0.53", "C 3.05 -4.62 -0.24", "C -0.60 4.66 0.37", "C 0.64 4.01 0.43", "C 4.38 -2.53 0.04", "C 4.40 0.42 -0.53", "C 5.53 -0.33 -0.24", "C 3.15 2.56 -0.45", "C 4.34 1.81 -0.38", "C 1.83 4.61 0.08", "C 3.08 3.89 -0.09", "C -4.40 -0.41 0.53", "C -3.08 -3.89 0.08", "C -1.83 -4.61 -0.08", "C -4.34 -1.81 0.37", "C -3.15 -2.56 0.44", "C -4.38 2.53 -0.05", "C -0.64 -4.01 -0.44", "C 0.60 -4.66 -0.37", "F -0.66 -2.74 -0.89", "F -2.04 -1.94 0.89", "F -3.31 0.21 1.01", "F -3.34 1.93 -0.65", "F -1.84 2.76 1.00", "F 0.66 2.74 0.88", "F 2.05 1.94 -0.90", "F 3.31 -0.21 -1.01", "F 3.34 -1.93 0.64", "F 1.84 -2.76 -1.01"], "well_before_the_top": ["Cl 0.70 -0.23 1.37", "Cl 0.73 -1.94 2.35", "C -1.84 4.02 0.55", "C 1.84 -4.01 -0.51", "C 3.06 -4.62 -0.23", "C -0.60 4.66 0.39", "C 0.64 4.01 0.48", "C 4.39 -2.53 0.04", "C 4.39 0.41 -0.53", "C 5.53 -0.34 -0.25", "C 3.14 2.55 -0.40", "C 4.34 1.81 -0.35", "C 1.83 4.61 0.11", "C 3.08 3.89 -0.05", "C -4.40 -0.42 0.53", "C -3.08 -3.89 0.09", "C -1.83 -4.61 -0.06", "C -4.34 -1.81 0.37", "C -3.16 -2.56 0.45", "C -4.38 2.53 -0.05", "C -0.64 -4.00 -0.41", "C 0.60 -4.66 -0.35", "F -0.66 -2.73 -0.85", "F -2.06 -1.94 0.90", "F -3.31 0.21 1.01", "F -3.33 1.93 -0.64", "F -1.84 2.76 1.02", "F 0.66 2.75 0.95", "F 2.03 1.93 -0.83", "F 3.31 -0.21 -1.01", "F 3.35 -1.92 0.65", "F 1.83 -2.75 -0.98"], "well_within_the_opening": ["Cl -0.50 0.29 -0.79", "Cl 0.51 -0.29 0.81", "C -1.83 4.02 0.56", "C 1.83 -4.02 -0.56", "C 3.05 -4.62 -0.26", "C -0.60 4.67 0.39", "C 0.65 4.01 0.45", "C 4.38 -2.53 0.00", "C 4.40 0.42 -0.56", "C 5.53 -0.33 -0.26", "C 3.15 2.57 -0.45", "C 4.34 1.81 -0.39", "C 1.84 4.62 0.08", "C 3.08 3.90 -0.08", "C -4.40 -0.42 0.56", "C -3.08 -3.90 0.08", "C -1.84 -4.62 -0.08", "C -4.34 -1.81 0.39", "C -3.15 -2.57 0.45", "C -4.38 2.53 0.00", "C -0.65 -4.01 -0.45", "C 0.60 -4.67 -0.39", "F -0.68 -2.75 -0.91", "F -2.05 -1.96 0.91", "F -3.32 0.20 1.06", "F -3.33 1.92 -0.59", "F -1.83 2.77 1.06", "F 0.68 2.75 0.91", "F 2.05 1.96 -0.91", "F 3.32 -0.19 -1.06", "F 3.33 -1.92 0.59", "F 1.83 -2.77 -1.06"], "top_of_the_path": ["Cl 0.08 -0.05 0.13", "Cl 0.62 -0.80 1.88", "C -1.83 4.02 0.55", "C 1.83 -4.01 -0.51", "C 3.05 -4.62 -0.23", "C -0.60 4.67 0.38", "C 0.65 4.02 0.45", "C 4.38 -2.53 0.03", "C 4.39 0.42 -0.55", "C 5.53 -0.33 -0.26", "C 3.15 2.57 -0.46", "C 4.34 1.81 -0.38", "C 1.84 4.62 0.08", "C 3.08 3.90 -0.08", "C -4.40 -0.42 0.56", "C -3.09 -3.90 0.10", "C -1.84 -4.62 -0.05", "C -4.35 -1.82 0.39", "C -3.16 -2.57 0.48", "C -4.37 2.53 -0.02", "C -0.65 -4.01 -0.41", "C 0.60 -4.66 -0.34", "F -0.68 -2.75 -0.86", "F -2.06 -1.98 0.96", "F -3.31 0.19 1.05", "F -3.32 1.92 -0.60", "F -1.82 2.77 1.04", "F 0.69 2.76 0.92", "F 2.05 1.98 -0.93", "F 3.30 -0.20 -1.02", "F 3.34 -1.92 0.63", "F 1.82 -2.76 -0.99"]}, "run_times": ["r²SCAN+rVV10 relaxations of the perfect sheet's unit in VASP, at eight lattice constants (2 atoms): 292 s on 8 vCPUs (AMD EPYC).", "starting structures, relaxed by the learned potential PET-MAD-S 1.6, 2 runs (122 atoms): 149 to 703 s each on 4 vCPUs (AMD EPYC).", "r²SCAN+rVV10 relaxation in VASP, with any trials of other spin states, 12 runs (122 to 124 atoms): 3,668 to 25,558 s each on 16 vCPUs (AMD EPYC, Intel Xeon).", "r²SCAN+rVV10 relaxation in VASP, with any trials of other spin states (2 atoms): 203 s on 8 vCPUs (Intel Xeon).", "a search for resting places and paths, by the learned potential PET-MAD-S 1.6 (124 atoms): 540 s on 8 vCPUs (Intel Xeon).", "r²SCAN+rVV10 relaxation of one image across its path, in VASP, 22 runs (124 atoms): 1,681 to 5,924 s each on 16 vCPUs (AMD EPYC, Intel Xeon).", "r²SCAN+rVV10 search for a saddle in VASP, with the guest's vibrations and any trials of other spin states there, 2 runs (124 atoms): 16,531 to 24,790 s each on 16 vCPUs (AMD EPYC).", "single points in VASP, with no result as it ran out of memory: 42,594 s on 16 vCPUs (Intel Xeon).", "single points in VASP, with any trials of other spin states, by r²SCAN+rVV10, rev-vdW-DF2, RPBE+D3(0) (124 atoms): 19,140 s on 32 vCPUs (AMD EPYC).", "a hybrid's single point in VASP, with no result as it passed its time limit, 2 runs: 54,004 s each on 32 vCPUs (AMD EPYC, Intel Xeon).", "a hybrid's single point in VASP, with no result as it passed its time limit: 54,004 s on 60 vCPUs (AMD EPYC).", "single points in VASP, with any trials of other spin states, by r²SCAN+rVV10, rev-vdW-DF2, RPBE+D3(0), 3 runs (122 to 124 atoms): 29,305 to 42,063 s each on 16 vCPUs (AMD EPYC).", "single points in VASP, with any trials of other spin states, by r²SCAN+rVV10, HSE06+D3(BJ), 2 runs (122 to 124 atoms): 32,765 to 37,849 s each on 32 vCPUs (AMD EPYC, Intel Xeon).", "single points in VASP, with any trials of other spin states, by r²SCAN+rVV10, HSE06+D3(BJ) (124 atoms): 50,545 s on 60 vCPUs (AMD EPYC).", "single points in VASP, with any trials of other spin states, by r²SCAN+rVV10 (122 atoms): 11,155 s on 16 vCPUs (AMD EPYC).", "the guest's vibrations by finite differences, in r²SCAN+rVV10, in VASP (2 atoms): 453 s on 8 vCPUs (AMD EPYC).", "single points in VASP, with any trials of other spin states, by r²SCAN+rVV10, rev-vdW-DF2, RPBE+D3(0) (2 atoms): 218 s on 8 vCPUs (AMD EPYC).", "single points in VASP, with any trials of other spin states, by r²SCAN+rVV10, HSE06+D3(BJ) (2 atoms): 282 s on 8 vCPUs (AMD EPYC).", "single points in VASP, with any trials of other spin states, by r²SCAN+rVV10 (2 atoms): 56 s on 8 vCPUs (AMD EPYC)."]}